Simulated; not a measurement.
{"material": "Zr₃Si₂ on AlAs(110)", "family": "metallic compounds on III–V and II–VI semiconductors", "design": {"semiconductor": "AlAs", "face": "(110)", "contact": "Zr3Si2"}, "name": "Zr₃Si₂ on AlAs(110)", "semiconductor": "AlAs", "semiconductor_face": "(110)", "contact": "Zr3Si2", "contact_structure": "U₃Si₂ type", "contact_space_group": "P4/mbm", "spin": "none, so any magnetic order is left out", "terminating_element": null, "segregated_element": null, "method": "Periodic cells of alternating semiconductor and contact, each with two interfaces and its own orientation of the contact, which takes the strain. The learned potential PET-MAD chose each cell's endings and arrangement. Our DFT code then relaxed all but the semiconductor's middle in r²SCAN (PAW, 480 eV). A barrier joins r²SCAN's Fermi level to the bulk's HSE06 band edges through the electrostatic potential in that middle, with spin–orbit coupling in the valence edge. It and the interface energy are means of the cell's two interfaces. The interface energy is against the bulk semiconductor and the strained contact, whose strain energy is the learned potential's, at the chemical potentials given, which are in the middle of any range that is left free, and against the pure element for any added atoms. That with no reservoir has each cell at the potentials that favour it least, of those that the two crystals allow. A relaxation has settled once its forces are under 0.12 eV/Å and the next step promises under 0.03 eV, or once they are under 0.35 eV/Å and two steps have gained under 0.03 eV.", "check_against_measurements": {"summary": "This method failed its comparison with measurements on such contacts. Against 47 published barriers of cleanly laid contacts on III–V crystals, nearly all pure metals and two on an antimony-covered face, it was 0.30 eV off (root mean square), and 0.19 eV too low on average. The difference between two contacts on one crystal was 0.22 eV off, which is worse than the 0.17 eV of predicting none, though the difference between two semiconductors under one metal did beat that. These compounds, the ordered alloys and interface energies are unchecked. So these values are this method's, and aren't known to be a real contact's.", "properties": {}}, "notes": ["with one cell, the barrier is that of the arrangement found, and another search could give a different one", "arsenic's chemical potential is against its layers as r²SCAN relaxed them, which lie much further apart than in grey arsenic", "every interface is clean and at 0 K; the search lets the outer 3 to 4 Å of each crystal mix, which for a reactive metal can take up most or all of the contact, as that may be only 11 Å thick", "the search is short and can miss the lowest arrangement, and the barriers have no image lowering or band bending", "the k-mesh is shifted to leave out the zone's centre, so states at a band's very edge aren't sampled; a negative barrier means that the Fermi level lies in the band, and its size is rough", "VASP supplied the band edges' small steps from the k-mesh to the true extrema, and the spin–orbit shift"], "caution": "Some of these results are doubtful; see the notes after them.", "electron_barrier_eV": 0.74, "hole_barrier_eV": 1.25, "hse06_band_gap_eV": 1.99, "interface_energy_J_per_m2": 0.92, "interface_energy_with_no_reservoir_J_per_m2": 1.86, "values_are": "means over the cells", "cells_without_a_result": 0, "barrier_standard_error_eV": 0.14, "barrier_standard_error_is": "from the 0.14 eV by which such a contact's cells usually scatter", "chemical_potentials_against_the_elements_eV": {"Al": -0.63, "As": -0.63, "Zr": -0.78, "Si": -1.17}, "cells": [{"contact_face": "(110)", "contact_strains_percent": [-2.2, -6.2], "area_angstrom2": 68.4, "formula": "Al37As41Si16Zr31", "electron_barrier_eV": 0.74, "hole_barrier_eV": 1.25, "interface_energy_J_per_m2": 0.92, "k_mesh": [4, 4, 1], "largest_force_eV_per_angstrom": 0.113, "relaxation_settled": true, "thickest_mixed_layer_angstrom": 0.0, "contact_atoms": 47, "contact_atoms_over_3.6_angstrom_from_the_semiconductors": 31, "structure_from_the_learned_potential": {"lattice_angstrom": [[4.014, 5.676, 0.0], [-8.028, 5.676, 0.0], [-1.225, -0.124, 38.711]], "species": ["Si", "Si", "Zr", "Zr", "Zr", "Zr", "Zr", "Zr", "Zr", "Zr", "As", "As", "As", "Al", "As", "Al", "Al", "As", "As", "As", "Al", "Al", "As", "Al", "Al", "Al", "Al", "As", "As", "As", "Al", "As", "Al", "As", "Al", "As", "Al", "As", "Al", "As", "Al", "As", "Al", "As", "Al", "As", "Al", "As", "Al", "As", "Al", "As", "Al", "As", "Al", "As", "Al", "As", "Al", "As", "Al", "As", "Al", "As", "Al", "As", "Al", "As", "Al", "As", "Al", "As", "As", "As", "Al", "As", "Al", "Al", "Al", "As", "Al", "Al", "As", "As", "As", "Al", "As", "Zr", "As", "Zr", "Zr", "Zr", "Zr", "Zr", "Zr", "Si", "Si", "Si", "Si", "Zr", "Zr", "Si", "Si", "Zr", "Zr", "Si", "Si", "Zr", "Zr", "Zr", "Zr", "Zr", "Zr", "Zr", "Zr", "Si", "Si", "Si", "Si", "Zr", "Zr", "Si", "Si", "Zr", "Zr"], "cartesian_positions_angstrom": [[-0.807, 1.44, -16.257], [1.309, 4.439, -16.214], [-3.715, 5.838, -15.888], [-1.749, 8.652, -15.874], [-2.838, 2.897, -14.964], [-0.703, 5.806, -14.888], [-4.736, 8.657, -14.862], [-6.827, 5.824, -14.772], [0.146, 2.955, -14.348], [2.226, 5.804, -14.014], [-4.756, 4.524, -13.892], [-2.706, 7.123, -13.777], [-3.961, 10.118, -12.279], [-5.986, 8.505, -12.201], [0.101, 4.594, -12.207], [-1.78, 2.708, -12.151], [-2.161, 8.458, -11.865], [-3.966, 3.894, -11.743], [-6.018, 7.144, -10.107], [2.053, 7.13, -10.032], [-4.008, 11.368, -10.098], [0.013, 5.735, -10.04], [-2.075, 7.034, -9.92], [-4.067, 5.666, -9.994], [-6.007, 8.509, -8.039], [-1.985, 2.857, -8.007], [-2.029, 8.516, -7.98], [-4.009, 9.949, -8.074], [0.022, 4.27, -8.061], [-4.029, 4.229, -8.014], [-4.014, 5.676, -6.021], [-2.007, 7.095, -6.021], [-8.028, 5.676, -6.021], [-6.021, 7.095, -6.021], [0.0, 5.676, -6.021], [-2.007, 1.419, -6.021], [-2.007, 8.514, -4.014], [-4.014, 4.257, -4.014], [-6.021, 8.514, -4.014], [-4.014, 9.934, -4.014], [-2.007, 2.838, -4.014], [0.0, 4.257, -4.014], [-4.014, 5.676, -2.007], [-2.007, 7.095, -2.007], [0.0, 0.0, -2.007], [-6.021, 7.095, -2.007], [0.0, 5.676, -2.007], [-2.007, 1.419, -2.007], [-2.007, 8.514, 0.0], [-4.014, 4.257, 0.0], [-6.021, 8.514, 0.0], [-4.014, 9.934, 0.0], [-2.007, 2.838, 0.0], [0.0, 4.257, 0.0], [-4.014, 5.676, 2.007], [-2.007, 7.095, 2.007], [-8.028, 5.676, 2.007], [-6.021, 7.095, 2.007], [0.0, 5.676, 2.007], [-2.007, 1.419, 2.007], [-2.007, 8.514, 4.014], [-4.014, 4.257, 4.014], [2.007, 2.838, 4.014], [-4.014, 9.934, 4.014], [-2.007, 2.838, 4.014], [0.0, 4.257, 4.014], [-4.014, 5.676, 6.021], [-2.007, 7.095, 6.021], [-8.028, 5.676, 6.021], [-6.021, 7.095, 6.021], [0.0, 5.676, 6.021], [-2.007, 1.419, 6.021], [-4.046, 4.252, 7.952], [-0.022, 4.237, 8.029], [-2.029, 2.867, 7.942], [-3.97, 9.933, 8.124], [-2.003, 8.483, 8.061], [-6.008, 8.516, 8.11], [-4.034, 5.853, 9.781], [2.013, 6.93, 9.752], [-0.085, 5.655, 10.013], [-3.952, 11.362, 10.176], [-2.03, 7.164, 10.194], [-5.992, 7.27, 10.344], [-3.907, 4.152, 11.461], [-1.98, 2.539, 11.724], [-0.015, 4.197, 12.014], [-2.853, 8.565, 12.541], [-4.362, 10.864, 12.67], [-5.579, 5.745, 12.772], [-2.078, 5.587, 13.226], [-5.932, 8.665, 13.204], [-0.012, 8.456, 13.612], [1.162, 5.706, 14.14], [-0.921, 2.728, 14.285], [-4.01, 7.125, 14.499], [-1.929, 9.856, 14.828], [1.07, 7.764, 16.038], [-0.904, 4.937, 15.864], [-3.569, 4.706, 15.984], [-1.611, 7.488, 15.98], [3.011, 6.393, 16.121], [1.068, 3.578, 15.902], [-6.375, 6.66, 15.941], [-4.335, 9.516, 15.933], [-1.959, 9.934, 17.261], [-4.004, 7.116, 17.209], [-0.948, 2.853, 17.772], [1.029, 5.656, 17.796], [-3.965, 11.352, 18.587], [-5.989, 8.515, 18.541], [0.048, 8.514, 18.579], [-1.966, 5.666, 18.541], [-4.976, 5.686, 19.342], [-2.977, 8.519, 19.333], [2.054, 7.093, 19.904], [0.04, 4.245, 19.907], [-2.952, 10.65, 21.15], [-4.967, 7.797, 21.126], [0.404, 1.87, 21.22], [2.439, 4.679, 21.159], [-0.982, 9.244, 21.133], [-2.978, 6.401, 21.125], [-2.34, 3.804, 21.196], [-0.357, 6.654, 21.128]]}, "structure_relaxed_in_r2scan": {"lattice_angstrom": [[4.014, 5.676, 0.0], [-8.028, 5.676, 0.0], [-1.198, -0.078, 38.729]], "species": ["Si", "Si", "Zr", "Zr", "Zr", "Zr", "Zr", "Zr", "Zr", "Zr", "As", "As", "As", "Al", "As", "Al", "Al", "As", "As", "As", "Al", "Al", "As", "Al", "Al", "Al", "Al", "As", "As", "As", "Al", "As", "Al", "As", "Al", "As", "Al", "As", "Al", "As", "Al", "As", "Al", "As", "Al", "As", "Al", "As", "Al", "As", "Al", "As", "Al", "As", "Al", "As", "Al", "As", "Al", "As", "Al", "As", "Al", "As", "Al", "As", "Al", "As", "Al", "As", "Al", "As", "As", "As", "Al", "As", "Al", "Al", "Al", "As", "Al", "Al", "As", "As", "As", "Al", "As", "Zr", "As", "Zr", "Zr", "Zr", "Zr", "Zr", "Zr", "Si", "Si", "Si", "Si", "Zr", "Zr", "Si", "Si", "Zr", "Zr", "Si", "Si", "Zr", "Zr", "Zr", "Zr", "Zr", "Zr", "Zr", "Zr", "Si", "Si", "Si", "Si", "Zr", "Zr", "Si", "Si", "Zr", "Zr"], "cartesian_positions_angstrom": [[-0.799, 1.397, -16.274], [1.28, 4.362, -16.254], [-3.741, 5.786, -15.863], [-1.756, 8.577, -15.844], [-2.812, 2.829, -15.017], [-0.718, 5.736, -14.914], [-4.729, 8.616, -14.9], [-6.834, 5.705, -14.822], [0.182, 2.875, -14.344], [2.179, 5.766, -14.086], [-4.723, 4.432, -13.87], [-2.729, 7.068, -13.747], [-3.948, 10.162, -12.273], [-5.958, 8.567, -12.2], [0.054, 4.595, -12.235], [-1.822, 2.689, -12.142], [-2.171, 8.466, -11.885], [-3.979, 3.896, -11.678], [-6.017, 7.178, -10.112], [2.054, 7.117, -10.01], [-3.99, 11.381, -10.097], [0.011, 5.736, -10.056], [-2.067, 7.045, -9.919], [-4.071, 5.695, -9.98], [-6.008, 8.524, -8.045], [-1.99, 2.863, -8.016], [-2.027, 8.522, -7.987], [-4.004, 9.962, -8.065], [0.018, 4.281, -8.058], [-4.03, 4.243, -8.006], [-4.014, 5.676, -6.021], [-2.007, 7.095, -6.021], [-8.028, 5.676, -6.021], [-6.021, 7.095, -6.021], [0.0, 5.676, -6.021], [-2.007, 1.419, -6.021], [-2.007, 8.514, -4.014], [-4.014, 4.257, -4.014], [-6.021, 8.514, -4.014], [-4.014, 9.934, -4.014], [-2.007, 2.838, -4.014], [0.0, 4.257, -4.014], [-4.014, 5.676, -2.007], [-2.007, 7.095, -2.007], [0.0, 0.0, -2.007], [-6.021, 7.095, -2.007], [0.0, 5.676, -2.007], [-2.007, 1.419, -2.007], [-2.007, 8.514, 0.0], [-4.014, 4.257, 0.0], [-6.021, 8.514, 0.0], [-4.014, 9.934, 0.0], [-2.007, 2.838, 0.0], [0.0, 4.257, 0.0], [-4.014, 5.676, 2.007], [-2.007, 7.095, 2.007], [-8.028, 5.676, 2.007], [-6.021, 7.095, 2.007], [0.0, 5.676, 2.007], [-2.007, 1.419, 2.007], [-2.007, 8.514, 4.014], [-4.014, 4.257, 4.014], [2.007, 2.838, 4.014], [-4.014, 9.934, 4.014], [-2.007, 2.838, 4.014], [0.0, 4.257, 4.014], [-4.014, 5.676, 6.021], [-2.007, 7.095, 6.021], [-8.028, 5.676, 6.021], [-6.021, 7.095, 6.021], [0.0, 5.676, 6.021], [-2.007, 1.419, 6.021], [-4.055, 4.252, 7.946], [-0.009, 4.24, 8.019], [-2.028, 2.878, 7.946], [-3.995, 9.932, 8.089], [-2.022, 8.486, 8.073], [-6.011, 8.501, 8.115], [-4.051, 5.851, 9.779], [1.997, 6.965, 9.764], [-0.09, 5.665, 10.012], [-3.966, 11.371, 10.127], [-2.045, 7.159, 10.181], [-6.015, 7.261, 10.312], [-3.955, 4.16, 11.473], [-1.977, 2.662, 11.697], [0.011, 4.242, 12.029], [-2.788, 8.504, 12.602], [-4.312, 10.818, 12.562], [-5.608, 5.757, 12.792], [-2.088, 5.561, 13.304], [-5.907, 8.661, 13.251], [0.023, 8.46, 13.664], [1.181, 5.688, 14.154], [-0.916, 2.716, 14.281], [-4.006, 7.096, 14.564], [-1.924, 9.853, 14.854], [1.091, 7.738, 16.08], [-0.89, 4.922, 15.884], [-3.554, 4.677, 16.004], [-1.584, 7.476, 16.0], [3.023, 6.379, 16.124], [1.079, 3.567, 15.936], [-6.377, 6.658, 15.969], [-4.332, 9.502, 15.978], [-1.933, 9.911, 17.28], [-3.979, 7.092, 17.221], [-0.929, 2.847, 17.79], [1.026, 5.641, 17.836], [-3.952, 11.336, 18.602], [-5.978, 8.51, 18.562], [0.059, 8.504, 18.605], [-1.954, 5.649, 18.55], [-4.961, 5.663, 19.359], [-2.961, 8.506, 19.346], [2.076, 7.094, 19.917], [0.036, 4.223, 19.942], [-2.944, 10.626, 21.168], [-4.949, 7.782, 21.136], [0.431, 1.844, 21.244], [2.455, 4.662, 21.178], [-0.977, 9.23, 21.149], [-2.974, 6.391, 21.134], [-2.343, 3.798, 21.234], [-0.342, 6.644, 21.156]]}}], "notes_on_the_results": {"notes": ["in cell 1 the two interfaces together are rich in the semiconductor's anions, as the search could choose among a face's endings and add atoms; a real contact with fewer to draw on could have another barrier", "the search could add or remove atoms at the chemical potentials given, as if from a reservoir, and the interface energy includes what that gained; had the two crystals been their only source, with pure elements left over, the same cells would give 1.86 J/m², or less if those elements reacted in turn"]}, "run_times": ["structure search with the learned potential PET-MAD (125 atoms): 852 s on 16 vCPUs (AMD EPYC).", "r²SCAN relaxation in our DFT code (125 atoms): 118 s on 16 vCPUs (AMD EPYC).", "r²SCAN single point in our DFT code (125 atoms): 911 s on 16 vCPUs (Intel Xeon)."]}